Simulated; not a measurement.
{"formula": "C22H18N4O2S2", "space_group": "P-1", "property": "spin–orbit splittings at the band edges", "method": {"name": "r²SCAN with spin–orbit coupling", "program": "dft", "known_error": "In our tests on 11 semiconductors with no atom heavier than tellurium, r²SCAN's split-off energies were typically 5% under the measured ones (in Carrier and Wei, arXiv:cond-mat/0403409), while its gaps are usually too narrow, and its spin splittings have had only one test against measurement (Sakano et al., arXiv:1205.3005)."}, "notes": ["The bands, and so the gap, were made self-consistent with spin–orbit coupling, with no atom moved.", "The crystal has an inversion, which with time reversal keeps every level twofold, so no band's spins are split.", "Coordinates of k are in the reciprocal axes of the conventional cell.", "The remaining notes are on the crystal's structure and ground state.", "In a crystal of molecules, the gap in r²SCAN+rVV10 was typically 35 to 45% narrower than by G₀W₀ in our tests."], "structure": {"cell": {"a": 5.467, "b": 7.943, "c": 11.272, "alpha": 77.95, "beta": 90, "gamma": 92.02}, "sites": [["C", "2i", 0.0069, 0.2978, 0.4075], ["C", "2i", 0.0118, 0.3302, 0.9861], ["C", "2i", 0.087, 0.1501, 0.6503], ["C", "2i", 0.1171, 0.7512, 0.383], ["C", "2i", 0.1574, 0.6771, 0.5045], ["C", "2i", 0.1666, 0.6257, 0.9398], ["C", "2i", 0.1808, 0.4554, 0.9263], ["C", "2i", 0.2125, 0.201, 0.4402], ["C", "2i", 0.251, 0.1273, 0.5615], ["C", "2i", 0.3746, 0.4178, 0.844], ["C", "2i", 0.3813, 0.8201, 0.1998], ["H", "2i", 0.0144, 0.1986, 0.9737], ["H", "2i", 0.0275, 0.6468, 0.6871], ["H", "2i", 0.1163, 0.0908, 0.7444], ["H", "2i", 0.297, 0.7226, 0.8924], ["H", "2i", 0.3168, 0.6006, 0.5298], ["H", "2i", 0.3399, 0.1831, 0.3708], ["H", "2i", 0.3481, 0.591, 0.3116], ["H", "2i", 0.41, 0.0508, 0.5881], ["H", "2i", 0.3959, 0.1686, 0.9452], ["O", "2i", 0.458, 0.5307, 0.7609], ["N", "2i", 0.2828, 0.7132, 0.2965], ["N", "2i", 0.4525, 0.2514, 0.8671], ["S", "2i", 0.3269, 0.0303, 0.1555]], "relaxed_in": "r²SCAN+rVV10", "starting_structure": "a measured one from the Crystallography Open Database"}, "values": {"r²SCAN_gap_without_the_coupling_eV": 2.02, "r²SCAN_gap_with_the_coupling_eV": 2.02, "valence_top_at": "near k = (0.21, −0.46, 0.21)", "conduction_bottom_at": "near k = (−0.5, 0.5, 0.25)", "valence_spin_splitting_meV": 0, "valence_spin_splitting_coefficient_α_eV_Å": 0, "conduction_spin_splitting_meV": 0, "conduction_spin_splitting_coefficient_α_eV_Å": 0}, "ground_state": {"method": "r²SCAN+rVV10", "program": "dft", "energy_above_hull_meV_per_atom": 194, "magnetic_order": "none"}, "notes_on_the_results": {"notes": ["Without the coupling, neither edge is a threefold level that lies clear of the other bands, so no split-off energy is given.", "The remaining notes are on the crystal's structure and ground state.", "Its volume ends 6% smaller than in the measured structure from which it began. The calculation leaves out thermal and zero-point expansion."]}, "run_times": {"this_property": ["r²SCAN single point, 2 runs (48 atoms): 8 s (24 k-points) and 29 s (96 k-points) on 16 vCPUs (Intel Xeon).", "r²SCAN single point with band energies, 2 runs (48 atoms, 24 k-points): 15 s (bands at 67 k-points) and 26 s (bands at 110 k-points) on 16 vCPUs (AMD EPYC).", "r²SCAN+SOC single point with band energies (48 atoms, 24 k-points, with a search for the band edges over many further k-points): 20 s on 16 vCPUs (Intel Xeon).", "Together these used 26 vCPU-minutes."]}}